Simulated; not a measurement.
{"formula": "HfSe2", "space_group": "R-3m", "property": "lattice thermal conductivity", "of": {"temperature_K": 600}, "method": {"name": "the phonons' Boltzmann equation with three-phonon, four-phonon and isotope scattering, and wave-like tunnelling between branches, on forces from r²SCAN+rVV10", "program": "The DFT code, phono3py 4.13 and FourPhonon 1.3, with our own scripts for the force constants", "known_error": "In our test of r²SCAN+rVV10 near 300 K on 14 crystals of layers or chains, and none of molecules, it was typically a factor of 1.4 from the measured value, and mostly too high."}, "notes": ["The conductivity is a mean over directions, for the perfect lattice as it is at 0 K, whether or not that survives to this temperature.", "The force constants were fitted to the forces in 96 randomly displaced supercells, with Born charges found by perturbation theory with r²SCAN.", "Across weak bonds the value is the least sure: in three layered crystals, other random supercells moved it by 11 to 24%, and the ratio of the best direction to the worst by up to 37%.", "The strongest bonds set the cubic forces' share, which says little of a loosely held atom.", "The carriers' medians are weighted by the heat that each mode carries, and that of the free path needn't be the product of the other two. These medians follow whichever modes still carry the heat, so more scattering can raise them.", "The carriers' speed along a direction is only its part that way, and the figures that name no direction are of the mean.", "Branches are counted from the lowest at each wavevector.", "The phonons' mesh has 6,615 wavevectors, and a listed mode's share of the heat is that of all its equivalent wavevectors together. The modes nearest Γ also stand for the longer waves that the mesh misses, so their shares, and those of the lowest frequencies, depend on the mesh.", "Tunnelling between branches is in the conductivity, and is left out of the shares of the heat and of the medians.", "The grains' walls are taken to scatter every phonon. The values by axis within one grain have the bulk crystal's tunnelling.", "Wavevectors q are in the reciprocal axes of the conventional cell.", "The values leave out spin–orbit coupling.", "The remaining notes are on the crystal's structure and ground state.", "With spin–orbit coupling a gap in r²SCAN+rVV10 is usually too narrow, so it needn't be nearer the real one than the gap without."], "caution": "Some of these results are doubtful; see the notes after them.", "values": {"conductivity_W_per_m_K": 4.1, "conductivity_by_axis_W_per_m_K": {"a": 5.5, "b": 5.5, "c": 1.1}, "isotopically_pure_conductivity_W_per_m_K": 4.1, "conductivity_in_100_nm_grains_W_per_m_K": 2.6, "conductivity_by_axis_within_one_100_nm_grain_W_per_m_K": {"a": 3.5, "b": 3.5, "c": 0.64}, "frequency_below_which_heat_is_carried_in_100_nm_grains_cm-1": {"50%": 52, "90%": 109}, "percent_of_heat_by_the_lowest_three_branches_in_100_nm_grains": 91, "lattice_thermal_diffusivity_mm2_per_s": 2.6, "isochoric_heat_capacity_MJ_per_m3_K": 1.58, "heat_carriers": {"median_free_path_nm": 40, "median_speed_km_per_s": 2.5, "median_lifetime_ps": 12, "percent_of_heat_capacity_that_carries_half_the_heat": 1.3}, "heat_carriers_along_the_best_direction": {"median_speed_km_per_s": 2.3, "median_lifetime_ps": 11, "percent_of_heat_capacity_that_carries_half_the_heat": 0.73}, "heat_carriers_along_the_worst_direction": {"median_speed_km_per_s": 1.5, "median_lifetime_ps": 32, "percent_of_heat_capacity_that_carries_half_the_heat": 0.16}, "frequency_below_which_heat_is_carried_cm-1": {"50%": 35, "90%": 93}, "percent_of_heat_by_frequency_cm-1": {"0 to 20": 15, "20 to 40": 41, "40 to 60": 14, "60 to 80": 13, "80 to 100": 10, "100 to 120": 3, "120 to 140": 1, "over 140": 4}, "percent_of_heat_by_branch": {"1": 16, "2": 26, "3": 52, "4": 2, "5": 1, "6": 0, "7 to 9": 3}, "modes_that_carry_the_most_heat": [{"branch": 3, "at": "q = (1/21, 0, 0)", "equivalent_wavevectors": 6, "frequency_cm-1": 20, "speed_km_per_s": 4.1, "lifetime_ps": 110, "percent_of_heat": 4.9}, {"branch": 3, "at": "q = (1/21, 0, 1/5)", "equivalent_wavevectors": 6, "frequency_cm-1": 20, "speed_km_per_s": 4.0, "lifetime_ps": 97, "percent_of_heat": 3.4}, {"branch": 3, "at": "q = (0, 1/21, 1/5)", "equivalent_wavevectors": 6, "frequency_cm-1": 21, "speed_km_per_s": 4.0, "lifetime_ps": 95, "percent_of_heat": 3.3}, {"branch": 2, "at": "q = (1/21, 0, 0)", "equivalent_wavevectors": 6, "frequency_cm-1": 13, "speed_km_per_s": 2.5, "lifetime_ps": 130, "percent_of_heat": 2.2}, {"branch": 3, "at": "q = (1/21, 0, 2/5)", "equivalent_wavevectors": 6, "frequency_cm-1": 21, "speed_km_per_s": 3.7, "lifetime_ps": 73, "percent_of_heat": 1.7}, {"branch": 3, "at": "q = (0, 1/21, 2/5)", "equivalent_wavevectors": 6, "frequency_cm-1": 22, "speed_km_per_s": 3.8, "lifetime_ps": 70, "percent_of_heat": 1.6}, {"branch": 2, "at": "q = (1/21, 0, 1/5)", "equivalent_wavevectors": 6, "frequency_cm-1": 14, "speed_km_per_s": 2.5, "lifetime_ps": 120, "percent_of_heat": 1.6}, {"branch": 2, "at": "q = (0, 1/21, 1/5)", "equivalent_wavevectors": 6, "frequency_cm-1": 13, "speed_km_per_s": 2.5, "lifetime_ps": 110, "percent_of_heat": 1.5}], "heat_capacity_weighted_anharmonic_linewidth_percent_of_frequency": 6.1, "cubic_forces_at_classical_thermal_displacements_percent_of_harmonic": 25, "four_phonon_percent_of_heat_carrying_phonons_scattering": 12, "tunnelling_percent_of_conductivity": 2}, "structure": {"cell": {"a": 3.754, "c": 19.073}, "sites": [["Hf", "3a", 0, 0, 0], ["Se", "6c", 0, 0, 0.2517]], "relaxed_in": "r²SCAN+rVV10", "starting_structure": "a calculated one from the Alexandria database"}, "ground_state": {"method": "r²SCAN+rVV10", "program": "dft", "energy_above_hull_meV_per_atom": 9, "magnetic_order": "none"}, "notes_on_the_results": {"notes": ["The conductivity would be 16% higher without four-phonon scattering, and 8% lower in the relaxation-time approximation.", "Our own correction for the longest sound waves, which phono3py's mesh samples poorly, gives 8% of the conductivity.", "Tunnelling isn't calculated again for the mean values without four-phonon scattering, with one isotope of each element and in grains, but is held at 0.09 W/(m K).", "By the fitted force constants, the lowest optical mode at Γ is 105 cm⁻¹, moving the atoms mostly perpendicular to c, with 53% of its kinetic energy on Se and 47% on Hf; and the lowest mode of the waves that double the cell, at q = (0, 0, 3/2), is 13 cm⁻¹, moving the atoms mostly perpendicular to c, with 55% of its kinetic energy on Hf and 45% on Se. Under 40 cm⁻¹ the fit can be off by tens of cm⁻¹, and can hide a weak instability.", "At 600 K its phonons are strongly damped. Heat then also shifts their frequencies, which is left out, and can change the value by a third or more.", "A separate calculation of its harmonic spectrum, by frozen waves, found no imaginary mode at its own wavevectors.", "The remaining notes are on the crystal's structure and ground state.", "The crystal lies 9 meV per atom above another structure of this formula, one from the Materials Project in space group P-3m1.", "At its size, the gap in r²SCAN+rVV10 is typically 20 to 40% too narrow, by our tests, and can be under half the real one."]}, "run_times": {"this_property": ["Drawing of randomly displaced supercells: 1 s on 4 vCPUs (Intel Xeon).", "r²SCAN+rVV10 single point, 56 runs: from 11 s (30 atoms, 2×2×2 k-mesh) to 30 s (30 atoms, 24 k-points) on 16 vCPUs (AMD EPYC), summing to 15 min.", "r²SCAN+rVV10 single point, 44 runs: from 16 s (18 atoms, 15 k-points) to 43 s (24 atoms, 12 k-points) on 4 vCPUs (AMD EPYC), summing to 21 min.", "r²SCAN DFPT permittivity and Born charges with their ground state (3 atoms, 196 k-points, 2,646-point k-mesh for the density and further k-points of its own for the field's response): 2.6 min on 4 vCPUs (AMD EPYC).", "phono3py and FourPhonon, phonon Boltzmann transport with three-phonon scattering and randomly sampled four-phonon processes, after a fit of force constants to given forces (3 atoms, 6,615 three-phonon q-points): 7.5 min on 16 vCPUs (AMD EPYC).", "Together these used 7.5 vCPU-hours."]}}